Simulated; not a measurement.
{"formula": "MgHg2CdS4", "space_group": "I-42m", "property": "band gap under pressure", "method": {"name": "r²SCAN+rVV10, from cells of slightly less and more volume with the shape and atoms relaxed, at 0 K", "program": "dft", "known_error": "In our tests of r²SCAN on nine mostly stiff crystals without moments, the gap's dE/d ln V was on average 1.0 eV from the measured one and its dE/dP 7 meV per GPa, though a soft crystal's error per GPa can be many times that."}, "notes": ["The slopes leave out spin–orbit coupling, which can change them.", "The remaining notes are on the crystal's structure and ground state.", "Without spin–orbit coupling, a narrow gap in r²SCAN+rVV10 of a compound of Sb, Te, Hg or Tl can be too wide as well as too narrow."], "structure": {"cell": {"a": 5.839, "c": 11.551}, "sites": [["Mg", "2a", 0, 0, 0], ["Hg", "4d", 0, 0.5, 0.25], ["Cd", "2b", 0, 0, 0.5], ["S", "8i", 0.2431, 0.2431, 0.12]], "relaxed_in": "r²SCAN+rVV10", "starting_structure": "a calculated one from the Alexandria database"}, "values": {"gap_slope_with_pressure_meV_per_GPa": 37.6, "gap_slope_with_log_volume_eV": -2.32, "least_direct_gap_slope_with_log_volume_eV": -2.32, "hydrostatic_bulk_modulus_GPa": 61.7}, "ground_state": {"method": "r²SCAN+rVV10", "program": "dft", "energy_above_hull_meV_per_atom": 42, "band_gap_eV": 1.12, "band_gap_with_spin_orbit_eV": 1.1, "magnetic_order": "none"}, "notes_on_the_results": {"notes": ["With 2% less and more volume (steps of 0.02 in ln V), and the shape and atoms relaxed, the pressure changes by +1.29 and −1.18 GPa, which is a bulk modulus of 61.7 GPa. Each 1% of volume changes a by 0.31% and c by 0.38%.", "The r²SCAN+rVV10 gap changes by +47 meV when squeezed and by −46 meV when stretched, so dE/d ln V is −2.32 eV and dE/dP is 37.6 meV per GPa.", "The gap stays direct, so the least direct gap has nearly the same slope."]}, "run_times": {"this_property": ["r²SCAN+rVV10 relaxation in a fixed cell, 5 runs (8 atoms, 200 k-points): from 6 s (1 step) to 9 s (2 steps) on 16 vCPUs (AMD EPYC), summing to 38 s.", "r²SCAN+rVV10 single point with band energies, 3 runs (8 atoms, 75 k-points, bands at 37 k-points): 11 to 13 s each on 4 vCPUs (AMD EPYC), summing to 36 s.", "Together these used 13 vCPU-minutes."]}}